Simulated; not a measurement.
{"formula": "W0.733Mo0.267C", "space_group": "P-6m2", "property": "random alloy", "of": {"alloy": "W1-xMoxC", "x": 0.267}, "method": {"name": "r²SCAN on a special quasirandom cell of 60 atoms, at 0 K and without the entropy of mixing", "program": "The DFT code, and icet 4.0 for the arrangement", "known_error": "We have no test on such alloys, and in our tests on eight alloys of two metals, the mixing energy missed the measured or fitted one by 17 meV per atom on average, and by 48 in Cu–Au."}, "notes": ["Neither end member was found to have moments, and the cell was calculated without spin.", "The distances are means over each shared site's 6 nearest atoms.", "The formation energy is relative to bcc Mo, bcc W and graphite.", "Our list of phases has no other structure of this formula, so none was compared."], "values": {"mixing_energy_meV_per_atom": 0.9, "interaction_parameter_eV_per_shared_site": 0.009, "formation_energy_eV_per_atom": -0.171, "density_g_per_cm3": 13.77, "volume_Å3_per_atom": 10.4, "volume_above_vegards_law_percent": 0.0, "mean_nearest_neighbour_distances_Å": {"W–C": 2.2, "Mo–C": 2.2}}, "structure": {"cell": {"a": 2.912, "c": 2.831}, "sites": [[{"W": 0.733, "Mo": 0.267}, "1a", 0, 0, 0], ["C", "1d", "1/3", "2/3", 0.5]], "relaxed_in": "r²SCAN", "starting_structure": "one between the relaxed WC and MoC, both begun in the structure of WC, which is a measured one from the Crystallography Open Database"}, "ground_state": {"method": "r²SCAN", "program": "dft", "energy_above_hull_meV_per_atom": 1}, "notes_on_the_results": {"notes": ["The mixing energy takes the end members on the cell's own k-points, and would be 1.0 meV per atom with them on their usual meshes. In our tests on small cells of metals, the k-points left errors of up to 4 meV per atom in the mixing energy.", "The structure is the supercell's average, in WC's symmetry, and the atoms lie up to 0.01 Å from its sites. A learned potential took the relaxation's first steps, and DFT finished it."]}, "run_times": {"this_property": ["r²SCAN single point, 10 runs (2 atoms): from 3 s (15×15×15 k-mesh, light settings) to 20 s (5,400 k-points) on 4 vCPUs, summing to 81 s.", "r²SCAN single point (60 atoms, 180 k-points): 3.3 min on 16 vCPUs (AMD EPYC).", "r²SCAN relaxation, 4 runs (2 atoms): from 6 s (5,202 k-points, 6 steps) to 16 s (23×23×23 k-mesh, 5 steps) on 4 vCPUs, summing to 46 s.", "r²SCAN relaxation (60 atoms, 64 k-points, 4 steps): 1.7 min on 16 vCPUs (AMD EPYC).", "r²SCAN single point with band energies, 2 runs (2 atoms, 14×14×14 k-mesh, bands at 642 k-points): 7 s each on 4 vCPUs.", "r²SCAN single point with density of states (2 atoms, 20×20×20 k-mesh): 12 s on 4 vCPUs (Intel Xeon 6975P-C).", "r²SCAN+SOC single point with density of states (2 atoms, 20×20×20 k-mesh): 13 s on 4 vCPUs (Intel Xeon 6975P-C).", "The learned potential PET-MAD, first guess at the structure, which DFT may not use (2 atoms): 8 s on 4 vCPUs (AMD EPYC).", "The learned potential PET-MAD, relaxations of the shaken end members, with the choice of their supercell (60 atoms): 30 s on 4 vCPUs (AMD EPYC).", "icet and the learned potential PET-MAD, search for a special quasirandom structure, and its relaxation to start DFT from (60 atoms): 23 s on 4 vCPUs (AMD EPYC).", "Together these used 95 vCPU-minutes.", "Of these, the runs added for a random alloy's supercell (methods run: r²SCAN, a learned potential) used 94 vCPU-minutes.", "A calculation may also rest on runs that weren't added for it.", "Its runs, timed or not, include those on its pure end members."]}}